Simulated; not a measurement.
{"formula": "WC", "space_group": "P-6m2", "property": "dilute substitutional solute", "of": {"solute": "O", "on_the_site_of": "C"}, "method": {"name": "r²SCAN supercell, relaxed in a fixed cell and corrected for its strain", "program": "dft", "known_error": "In pure non-magnetic metals, plain r²SCAN missed 22 measured heats of solution by 0.13 eV on average and up to 0.5, 32 changes of volume by 0.6 Å³ and up to 3.8, with transition metals' the worst, and 18 bindings with a vacancy by 0.07 eV and up to 0.2, and all three heats at saturation were 0.3 to 0.7 eV too high; no compound was checked."}, "notes": ["One atom of O took the place of one of C in a supercell of 64 atoms that repeats every 9.6 Å, and the atoms were relaxed in the fixed cell.", "No site between the atoms was calculated. Each relaxation kept its starting symmetry, so a lower form with less would have been missed. Zero-point motion and the entropy of vibrations are left out.", "The values leave out spin–orbit coupling."], "values": {"replaces": "C", "heat_of_solution_from_its_element_eV": -2.51, "chemical_potential_of_the_replaced_atom_for_that_heat_from_its_element_eV": -0.35, "heat_of_solution_at_saturation_eV": 0.64, "change_of_volume_Å3_per_solute_atom": -0.1}, "structure": {"cell": {"a": 2.912, "c": 2.836}, "sites": [["W", "1a", 0, 0, 0], ["C", "1d", "1/3", "2/3", 0.5]], "relaxed_in": "r²SCAN", "starting_structure": "a measured one from the Crystallography Open Database"}, "ground_state": {"method": "r²SCAN", "program": "dft", "energy_above_hull_meV_per_atom": 0, "magnetic_order": "none"}, "notes_on_the_results": {"notes": ["Its heat of solution on C is −2.51 eV, counted from O₂ molecules, so dissolving it gives off heat. That is for the growth of the host that favours the solute most, with a chemical potential, counted from the element at 0 K, of −0.35 eV for C, in equilibrium with elemental W. At saturation the heat on C is 0.64 eV, with chemical potentials, counted from the elements at 0 K, of −3.15 eV for O and −0.35 eV for C, in equilibrium with elemental W and solid WO₂ from the Materials Project. The higher that is, the less dissolves there. The other elements' sites weren't calculated, and may be cheaper.", "Relaxing moves the nearest atoms: 6 W by 0.03 Å outwards on average. By the cell's stress and the host's bulk modulus, each atom of O would hardly change the crystal's volume, by −0.1 Å³. No moment was put on the solute."]}, "run_times": {"this_property": ["Choice of a supercell: 3 s on 16 vCPUs (AMD EPYC).", "r²SCAN single point, 5 runs: from 9 s (2 atoms, 6,912 k-points) to 6.0 min (64 atoms, 6×6×6 k-mesh) on 4 vCPUs (Intel Xeon), summing to 9.8 min.", "r²SCAN relaxation in a fixed cell, 2 runs (64 atoms, 3×3×3 k-mesh): 2.1 min (3 steps) and 2.2 min (4 steps) on 4 vCPUs (Intel Xeon).", "Together these used 57 vCPU-minutes.", "Its runs, timed or not, include those on the perfect crystal, but not any shared ones behind its elements' energies and its competing phases."]}}